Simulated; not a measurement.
{"material": "amorphous SiO₂", "nominal_atomic_percent": {"O": 66.67, "Si": 33.33}, "how_its_cells_were_made": "The learned potential PET-MAD-S 1.6 cooled 6 melts of about 99 atoms (starting temperature 4300 to 4500 K) at 95 to 99 K/ps, with its pressure corrected to DFT's, to 45% of their starting temperature, and then to 300 K in a few ps. VASP, in r²SCAN+rVV10 without spin, then relaxed each glass's atoms and volume at 0 K. Springs kept the hot anions from pairing. So fast a quench leaves more disorder than a real glass has, and the composition may really crystallise or unmix.", "cell": "Number 6 of 6. One cell's values scatter about the glass's.", "atoms_in_the_cell": {"O": 66, "Si": 33}, "structure": {"method": "A learned potential's quench, last relaxed in r²SCAN+rVV10 by our DFT code.", "cubic_cell_side_angstrom": 11.284, "positions_angstrom": {"O": [[9.62, 9.09, 4.77], [2.62, 9.89, 2.17], [10.19, 7.72, 2.34], [3.91, 5.77, 1.14], [2.77, 6.89, 5.42], [0.58, 5.43, 5.57], [0.93, 10.69, 6.86], [4.84, 3.21, 10.51], [1.67, 4.91, 0.56], [1.03, 9.42, 9.13], [7.61, 9.67, 6.41], [6.07, 9.43, 10.55], [3.85, 2.52, 5.68], [0.39, 3.27, 10.51], [9.62, 6.53, 4.4], [10.73, 3.66, 6.96], [1.61, 11.03, 0.09], [10.4, 1.25, 7.64], [5.97, 4.05, 8.47], [4.8, 5.65, 4.34], [7.17, 7.73, 8.77], [5.81, 11.17, 8.74], [8.76, 7.41, 6.62], [9.46, 4.14, 4.88], [4.1, 5.64, 9.79], [0.43, 2.87, 4.48], [0.58, 7.81, 4.37], [9.48, 3.22, 9.21], [8.35, 7.74, 11.08], [4.52, 0.35, 4.06], [4.9, 2.36, 1.7], [8.11, 2.89, 7.16], [10.97, 7.71, 11.14], [5.9, 0.96, 6.23], [5.08, 9.78, 1.98], [0.87, 7.87, 6.95], [3.46, 3.43, 8.22], [3.81, 8.09, 0.35], [0.94, 0.65, 2.7], [2.43, 5.51, 3.19], [9.31, 4.66, 2.4], [3.82, 7.76, 3.09], [9.75, 7.13, 8.97], [1.38, 0.68, 9.08], [4.82, 0.6, 11.1], [2.69, 2.33, 0.27], [6.62, 0.5, 2.57], [9.83, 5.34, 10.84], [1.58, 2.03, 6.92], [3.5, 10.2, 9.71], [6.26, 9.66, 4.23], [3.73, 0.76, 7.56], [0.76, 3.05, 1.89], [1.52, 7.29, 1.58], [5.93, 2.56, 4.09], [6.17, 7.47, 5.63], [7.46, 2.92, 2.04], [8.15, 5.33, 8.07], [0.15, 9.67, 1.62], [5.99, 6.85, 11.01], [10.1, 9.47, 7.43], [6.51, 4.83, 6.12], [9.43, 2.91, 0.43], [9.87, 2.02, 2.84], [5.04, 9.78, 6.62], [7.32, 5.65, 3.86]], "Si": [[5.05, 10.63, 10.08], [9.7, 6.94, 10.56], [1.35, 10.73, 1.67], [4.55, 4.14, 9.23], [10.13, 3.76, 10.55], [1.91, 10.63, 9.84], [0.44, 9.3, 7.6], [7.19, 4.22, 7.44], [10.31, 7.87, 3.94], [9.06, 8.98, 6.29], [1.43, 3.32, 0.46], [9.65, 2.71, 7.71], [0.21, 2.09, 3.05], [6.9, 8.02, 10.36], [0.71, 0.85, 7.6], [5.59, 10.7, 3.21], [0.12, 8.09, 1.34], [4.42, 6.59, 11.14], [8.42, 6.9, 8.09], [5.02, 1.61, 5.01], [3.47, 6.47, 4.02], [2.34, 5.88, 1.62], [4.3, 2.09, 0.24], [9.04, 3.11, 1.96], [3.17, 2.24, 7.14], [6.23, 2.08, 2.57], [6.24, 9.1, 5.74], [3.79, 8.81, 1.85], [8.88, 5.24, 3.85], [5.14, 11.27, 7.29], [1.16, 6.95, 5.63], [6.22, 5.95, 5.01], [11.0, 4.04, 5.43]]}}, "density": {"method": "The volume that VASP's r²SCAN+rVV10 gave after the learned potential's quench.", "known_error": "It was 4% from the measured density (root mean square) in 45 oxide glasses and dense films.", "g_per_cm3": 2.29}, "thermal_conductivity": {"method": "Calculated by the harmonic theory of Allen and Feldman, in r²SCAN+rVV10 without spin, by our plane-wave PAW DFT code. That relaxed the cell's atoms again at its volume, to 0.003 eV/Å, and found its force constants by perturbation theory, at 500 eV and Γ. They were interpolated to 4×4×4 wavevectors, with the long-ranged forces of the Born charges. A mode's diffusivity sums its couplings to the others by the heat flux, and we gave that sum's delta function a Gaussian's standard deviation of 1.5 meV, which is four spacings of the lower half of the modes. The modes have Bose–Einstein statistics, and the structure is frozen at every temperature. Anharmonicity, the long free paths of sound waves, any electrons' heat and a film's interfaces are left out.", "known_error": "It usually reads low, and it failed its check on films. For about 55 bulk oxide glasses at room temperature, it gave a median 0.8 of the measured value, and 0.65 to 1.1 for eight in ten. About a quarter of those were measured as diffusivities, which we multiplied by our own heat capacities. For 19 oxide and nitride films the median was 0.8 too, but that range was 0.5 to 1.6, and it predicted the changes between one laboratory's films no better than assuming none. In–Zn and In–Ga–Zn oxides read 0.45 to 0.75, and no oxide of Hf or Zr could be checked. Other temperatures are nearly unchecked, and the cold values can be much lower still, as Si₃N₄'s was at 100 K.", "at_300_k_w_per_m_k": 0.929, "along_x_y_and_z_at_300_k_w_per_m_k": [0.932, 0.919, 0.936], "by_temperature_w_per_m_k": {"100 K": 0.448, "150 K": 0.631, "200 K": 0.761, "250 K": 0.857, "300 K": 0.929, "400 K": 1.03, "500 K": 1.09, "600 K": 1.14}}, "dielectric_response": {"method": "Perturbation theory in r²SCAN+rVV10 by our DFT code, on a shifted 2×2×2 mesh, with the ions' part from the harmonic modes at Γ. One soft mode can dominate that part in a cell.", "known_error": "These weren't themselves checked against measurements. In 356 oxide cells both constants were a median 2% above those of a method in VASP, whose static constant erred by about 25% against measured oxides. That one was 1.6 to 1.8 times too high for five of nine films with much La or Zr, and only 0.4 to 0.6 of the four highest measured constants, those of Nb₂O₅, SrTa₂O₆, LaLuO₃ and a bismuth borate.", "electronic_dielectric_constant": 2.19, "static_dielectric_constant": 3.92, "mean_born_charges_e": {"O": -1.6, "Si": 3.21}}, "run_times": ["r²SCAN+rVV10 relaxation, perturbation theory with a field and Allen–Feldman sums in our DFT code (99 atoms): 429 s on 16 vCPUs (AMD EPYC)."]}